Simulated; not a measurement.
{"formula": "Sr2FeTaO6", "space_group": "P2_1/c", "property": "barrier to an ion's migration", "of": {"ion": "Sr", "charge": 2, "mechanism": "vacancy", "path": "the easiest that leads in all three directions"}, "method": {"name": "r²SCAN+U (U = 2.5 eV on Fe) in a supercell, on paths from nudged elastic bands in the learned potential PET-OMat", "program": "The DFT code, with UPET 0.3.1 and ASE 3.30 for the paths", "known_error": ""}, "notes": ["The barrier is the least energy, above the lowest form of one isolated vacancy, at which the hops that were found join into one network in three directions. The energy to make the vacancy, its binding to other defects, and zero-point motion are left out.", "The supercell has 80 atoms and repeats every 11.2 Å, with the crystal's lattice held. The vacancy is made by removing Sr²⁺, against a uniform background charge, so no polaron goes with it.", "The potential's own figures and the size corrections come from structures that the learned potential PET-OMat relaxed and DFT didn't. The potential was trained on PBE, and has no notion of charge.", "Each energy has its own size correction, for the strain between the defect and its periodic copies, which the potential finds in a cell of 320 atoms. By a sum over point charges, the charge's interaction with its copies makes the barrier too high by about 0.8 eV divided by the static permittivity, which wasn't calculated.", "The search follows a limited number of forms and hops, and can miss a lower path.", "Fixed settings of the search for hops, unless a run says otherwise: BFGS relaxes the defect's forms to 0.015 eV/Å or for 150 steps, whichever comes first. Each hop is first relaxed halfway along, in up to 5 of the roomiest ways past the atoms in between. Only hops that may bear on a barrier, and a few more, get a band, by one of those ways. Another way gets one only if its middle lies below that band's top, so a lower way can be missed. A band starts with 5 to 9 images between its ends, and has springs of 1 eV/Å² and the improved tangent. FIRE moves it to 0.3 eV/Å or for 25 steps, and then, with its top image climbing and looser limits for the others, to 0.04 eV/Å or for 80 steps. A band that passes a resting place is split there. A top image that hasn't settled is then moved on its own, by BFGS. A hop is given up if its ends relax to other places, if over 0.12 eV/Å is left on its top image, or if an atom jumps over 2.2 Å between images. In a larger cell BFGS relaxes each form and saddle to 0.01 eV/Å or for 110 steps, with a saddle kept from moving along its unstable mode, or along its band if none is found. It counts as lost there if its fastest atom's distance to one of its 4 nearest neighbours changes by over 0.3 Å. Any band still running 120 minutes into the search is stopped, and so is any relaxation at 180 minutes.", "Fixed settings of the denser bands in PET-OMat: up to 12 hops that still have no saddle, and may decide the easiest path or the barrier that was asked for, get such bands from two starts, and keep the lower. Those have 7 to 35 images between their ends, whatever number the run has set, and springs of 5 eV/Å². FIRE moves them whole for up to 250 steps, and only then do their top images climb, by BFGS. They are given up 220 minutes into the search, and in this potential the search's other two limits on time are 180 minutes longer than usual.", "Fixed settings of DFT's correction of a hop: it takes up to 10 quasi-Newton steps, which start from the potential's force constants and move no atom over 0.2 Å. They end once the next is predicted to change the energy by under 0.02 eV, or 0.06 after the last that is allowed, and that change is added. A saddle whose first forces reach 0.15 eV/Å (rms) is also tested by a step off it, if any step is left.", "The values leave out spin–orbit coupling.", "The remaining notes are on the crystal's structure and ground state.", "In our tests on oxides, the gap in r²SCAN with a U missed measured ones by 0.5 eV on average, and was about as often too wide as too narrow.", "r²SCAN+U can choose the wrong magnetic order, or give one to a crystal that really has none."], "structure": {"cell": {"a": 5.634, "b": 5.613, "c": 9.724, "beta": 125.41}, "sites": [["Sr", "4e", 0.2473, 0.0087, 0.7497], ["Fe", "2a", 0, 0, 0], ["Ta", "2d", 0.5, 0, 0.5], ["O", "4e", 0.2141, 0.2343, 0.4748], ["O", "4e", 0.2408, 0.7386, 0.4746], ["O", "4e", 0.3012, 0.0034, 0.2525]], "relaxed_in": "r²SCAN+U (U = 2.5 eV on Fe)", "starting_structure": "a calculated one from the Materials Project"}, "values": {"barrier_in_all_three_directions_eV": 3.53, "hops_calculated_in_DFT": [{"between": "two Sr sites", "length_Å": 3.96, "direction": "along [101]", "saddle_above_the_lowest_form_eV": 3.44}, {"between": "two Sr sites", "length_Å": 3.97, "direction": "along [101]", "saddle_above_the_lowest_form_eV": 3.44}, {"between": "two Sr sites", "length_Å": 3.96, "direction": "along ⟨110⟩", "saddle_above_the_lowest_form_eV": 3.53}, {"between": "two Sr sites", "length_Å": 4.0, "direction": "along ⟨110⟩", "saddle_above_the_lowest_form_eV": 3.6}], "neighbours_of_the_moving_ion": {"at_the_limiting_saddle": "4 O at 2.29 Å and 2 Fe at 2.95 Å", "nearest_other_atom_there": "Ta at 3.02 Å", "nearest_O_there_had_they_not_moved": "1.76 to 2.20 Å", "nearest_O_when_it_is_on_its_lattice_site": "9 at 2.56 to 2.89 Å"}, "size_correction_in_the_barrier_eV": -0.26, "by_the_learned_potential_alone": {"barrier_in_all_three_directions_eV": 3.49, "energies_along_the_limiting_hop_without_size_correction_eV": [0.0, 0.11, 1.19, 2.88, 3.76, 2.86, 1.15, 0.09, 0.0], "limiting_hop_bows_by_Å": 0.0}}, "ground_state": {"method": "r²SCAN+U", "program": "dft", "energy_above_hull_meV_per_atom": 0, "magnetic_order": "antiferromagnetic"}, "notes_on_the_results": {"notes": ["The supercell's net moment is 0.0 μB with the vacancy at rest, and 0.0 at the saddle. Each was started from one pattern of spins, and other states of the spins or orbitals, which weren't searched, could shift the barrier.", "On the potential's vacancy and saddle, r²SCAN+U found forces of 0.23 eV/Å (rms). Relaxing them in r²SCAN+U moved atoms by up to 0.14 Å. That took 2 steps for the vacancy and 2 steps for the saddle.", "The easiest path, which crosses the crystal along [101], takes 3.44 eV, by a calculation that rests partly on structures which only the potential relaxed.", "The potential's own barrier is rough, as any over 3 eV is, since a potential learns few cells that are so squeezed. To the potential this lattice is stretched, with a mean tension of 1.1 GPa, which can shift its own values. PET-OMat learned the oxides and fluorides of Fe with a Hubbard U. PET-OMat takes no spins as input, and learned mostly from parallel ones.", "In the supercell the potential has 3.69 eV for the saddle that limits its own easiest path, and on the same structures, with no atom moved, a second potential, MACE-MPA-0, has 3.36 eV."]}, "run_times": {"this_property": ["The learned potential PET-OMat, relaxations and nudged elastic bands for a vacancy's hops, then single points of the smaller cell in MACE-MPA-0 (79 atoms, at least 4 paths, minima and saddles relaxed again with 319 atoms): 4.4 min on 16 vCPUs (AMD EPYC).", "The learned potential PET-OMat, finite-difference Hessian to precondition DFT's steps, 5 runs (79 atoms): 39 to 53 s each on 4 vCPUs (Intel Xeon), summing to 3.8 min.", "r²SCAN+U single point, 20 runs (79 atoms, 1 k-point, spin-polarised, charged cell): 30 to 74 s each on 4 vCPUs, summing to 20 min.", "Together these used 2.8 vCPU-hours."]}}